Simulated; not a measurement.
{"formula": "Ba3As2P", "space_group": "P-62m", "property": "second-order optical susceptibility", "method": {"name": "r²SCAN perturbation theory to third order, for the electrons at low frequency with the ions held, on the structure from r²SCAN+rVV10", "program": "The DFT code, with our own scripts for the figures over directions", "known_error": "In our tests on CdTe, ZnGeP₂, GaAs and ZnO, whose gaps in r²SCAN are under 1.5 eV, the largest entries were 1.2, 1.2, 1.35 and 3.2 times those measured with infrared light (ZnO's by Zu et al., arXiv:2304.14532), and a smaller entry was far rougher."}, "notes": ["The response has local fields but no excitons, and keeps r²SCAN's own gap, which is about 0.6 eV on its k-mesh, though a mesh can miss the band edges.", "d is half of χ⁽²⁾, in Voigt's notation with x along a and z along c. Symmetry, and Kleinman's at low frequency, gives the entries that aren't listed, and all change sign in the inverted crystal.", "A powder's d is Kurtz and Perry's root mean square over orientations, which ignores phase matching. The largest d is a size, without its sign."], "caution": "The crystal's structure or ground state is in some doubt; see the notes after the results.", "structure": {"cell": {"a": 8.61, "c": 6.492}, "sites": [["Ba", "3f", 0.2983, 0, 0], ["Ba", "3g", 0.6453, 0, 0.5], ["As", "4h", "1/3", "2/3", 0.1951], ["P", "2e", 0, 0, 0.3267]], "relaxed_in": "r²SCAN+rVV10", "starting_structure": "a calculated one from the Open Quantum Materials Database"}, "values": {"powder_d_pm_per_V": 2.02, "largest_d_with_pump_and_harmonic_polarised_alike_pm_per_V": 2.92, "light_polarised_for_that_d": "along a", "d_pm_per_V": {"d11": -2.92}, "refractive_indices_for_light_polarised": {"across c": 2.549, "along c": 2.99}, "miller_ratio_pm_per_V": 0.008}, "ground_state": {"method": "r²SCAN+rVV10", "program": "dft", "energy_above_hull_meV_per_atom": 9, "magnetic_order": "none"}, "notes_on_the_results": {"notes": ["Miller's ratio is the powder's d over the cube of the mean linear susceptibility. The run bounds its own numerical error at 0.01 pm/V in an entry of d.", "The remaining notes are on the crystal's structure and ground state.", "At its size, the gap in r²SCAN+rVV10 is typically 20 to 40% too narrow, by our tests, and can be under half the real one."]}, "run_times": {"this_property": ["r²SCAN DFPT Raman tensors and χ⁽²⁾ with their ground state (12 atoms, 36 k-points, 490-point k-mesh for the density and further k-points of its own for the field's response): 6.7 min on 16 vCPUs (AMD EPYC)."]}}